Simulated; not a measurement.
{"formula": "BiB3O6", "space_group": "C2", "property": "effective masses", "method": {"name": "r²SCAN without spin–orbit coupling or phonons, as the bare bands' conductivity masses, averaged over each edge's carriers at 300 K", "program": "The DFT code and BoltzTraP2 26.3.1", "known_error": "Without spin–orbit coupling, masses in compounds of Tl, Pb, Bi, Po or At can be far off, and in our tests on two lead chalcogenides were about four times the measured ones or more."}, "notes": ["A carrier's mass is the harmonic mean over directions.", "The distance to the next band is the least at one k-point, among the states within 0.1 eV of the edge.", "Spin–orbit coupling on its heavy atoms can change the masses markedly.", "Coordinates of k are in the reciprocal axes of the conventional cell.", "The remaining notes are on the crystal's structure and ground state.", "A real form can lie above another if it is made at high pressure or temperature. DFT can also misrank two forms, as r²SCAN puts rutile above anatase, and hcp Co above bcc.", "With spin–orbit coupling a gap in r²SCAN is usually too narrow, so it needn't be nearer the real one than the gap without."], "values": {"electron_mass_mₑ": 0.88, "electron_masses_by_direction_mₑ": {"normal to the ab plane": 0.61, "along a": 1.1, "along b": 1.2}, "electron_density_of_states_mass_mₑ": 0.88, "effective_density_of_conduction_states_at_300_K_per_cm3": 2.1e+19, "conduction_bottom_at": "zone-boundary point k = (0, 0, 0.5)", "distance_to_the_next_conduction_band_eV": 1.67, "hole_mass_mₑ": 2.4, "hole_masses_by_direction_mₑ": {"at 3° from a": 1.4, "along b": 2.0, "at 3° from the normal to the ab plane": 22}, "hole_density_of_states_mass_mₑ": 3.9, "effective_density_of_valence_states_at_300_K_per_cm3": 1.9e+20, "valence_top_at": "zone-boundary point k = (1, 0, −0.5)", "distance_to_the_next_valence_band_eV": 0.35}, "structure": {"cell": {"a": 7.09, "b": 5.079, "c": 6.546, "beta": 105.24}, "sites": [["Bi", "2a", 0, 0, 0], ["B", "2b", 0, 0.7148, 0.5], ["B", "4c", 0.2485, 0.5587, 0.3051], ["O", "4c", 0.0928, 0.8897, 0.6829], ["O", "4c", 0.1478, 0.5491, 0.4519], ["O", "4c", 0.2084, 0.7034, 0.1227]], "relaxed_in": "r²SCAN", "starting_structure": "a measured one from the Crystallography Open Database"}, "ground_state": {"method": "r²SCAN", "program": "dft", "energy_above_hull_meV_per_atom": 12, "magnetic_order": "none"}, "notes_on_the_results": {"notes": ["The remaining notes are on the crystal's structure and ground state.", "The crystal lies 12 meV per atom above another structure of this formula, one from the Materials Project in space group Pca2_1.", "Without spin–orbit coupling, a wide gap in r²SCAN of an oxide of Bi is typically within about 10% of the measured edge of absorption."]}, "run_times": {"this_property": ["r²SCAN single point with band energies, 2 runs (10 atoms, 96 k-points): 14 s (bands at 1 k-point) and 15 s (bands at 141 k-points) on 4 vCPUs (AMD EPYC).", "r²SCAN single point with band energies, 4 runs (10 atoms, 96 k-points): from 6 s (bands at 263 k-points) to 14 s (bands at 320 k-points) on 16 vCPUs (AMD EPYC), summing to 43 s.", "BoltzTraP2, band interpolation and Boltzmann transport (10 atoms, 3 bands, 656 irreducible k-points): 9 s on 4 vCPUs (Intel Xeon).", "Together these used 14 vCPU-minutes."]}}